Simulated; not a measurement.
{"formula": "KH2PO4", "space_group": "P-1", "property": "Seebeck coefficient against doping and temperature", "of": {"carriers": "electrons"}, "method": {"name": "Boltzmann equation at a constant relaxation time, on r²SCAN's bands with spin–orbit coupling", "program": "The DFT code and BoltzTraP2 26.3.1", "known_error": "In our only tests with gaps over 1 eV in r²SCAN, on three oxides and TiCoSb, whose gaps reach 2.2 eV, it fell short of all 14 measured coefficients, typically by a third."}, "notes": ["BoltzTraP2 interpolated the bands from 198 k-points that symmetry leaves distinct, and misses further points near the edges by about 1 meV.", "Each mass is that of one parabolic band with as many electrons and the same conductivity or Seebeck coefficient.", "The values without an axis are for grains of all orientations side by side. In so low a symmetry the axes are the conductivity's principal ones, which are found anew at each doping and temperature.", "While one sign of carrier conducts, the coefficient depends on how the relaxation time changes with energy, and not on its length. The second set of values has scattering in proportion to the density of states, which in doped crystals missed measurements by more, nearly always falling short, and sometimes had the wrong sign.", "The highest power factor is sought among the dopings of 10¹⁷ to 10²¹ per cm³ that give the coefficient the carriers' own sign, and leave the Fermi level within 0.5 eV of the gap.", "Doping only moves the Fermi level in the static crystal's bands, which is crude at 10²¹ per cm³. Phonon drag and polarons are left out, and whether the crystal can be so doped or so heated isn't calculated.", "The remaining notes are on the crystal's structure and ground state.", "The gap in r²SCAN is typically 20 to 30% too narrow, by our tests."], "caution": "Some of these results are doubtful; see the notes after them.", "structure": {"cell": {"a": 7.127, "b": 7.342, "c": 7.441, "alpha": 88.03, "beta": 86.87, "gamma": 87.86}, "sites": [["K", "2i", 0.0704, 0.3204, 0.6922], ["K", "2i", 0.3576, 0.252, 0.2044], ["H", "1a", 0, 0, 0], ["H", "1h", 0.5, 0.5, 0.5], ["H", "2i", 0.2715, 0.6287, 0.0058], ["H", "2i", 0.2812, 0.9161, 0.5165], ["H", "2i", 0.3535, 0.066, 0.7987], ["P", "2i", 0.1153, 0.7762, 0.7939], ["P", "2i", 0.4263, 0.7464, 0.3036], ["O", "2i", 0.0072, 0.6909, 0.6539], ["O", "2i", 0.0108, 0.1545, 0.0449], ["O", "2i", 0.239, 0.9311, 0.7147], ["O", "2i", 0.2529, 0.6201, 0.8735], ["O", "2i", 0.3052, 0.6192, 0.2126], ["O", "2i", 0.3111, 0.9159, 0.3796], ["O", "2i", 0.4324, 0.1684, 0.8433], ["O", "2i", 0.4635, 0.3455, 0.5441]], "relaxed_in": "r²SCAN", "starting_structure": "a calculated one from the Materials Project"}, "values": {"net_doping_per_cm3": [1e+18, 1e+19, 1e+20, 1e+21], "seebeck_coefficient_microvolt_per_K": {"300 K": [-410, -218, -71, null], "600 K": [-500, -304, -128, null], "900 K": [-553, -356, -171, null]}, "seebeck_coefficient_with_scattering_by_density_of_states_microvolt_per_K": {"300 K": [-361, -176, -48, null], "600 K": [-452, -258, -93, null], "900 K": [-505, -309, -130, null]}, "seebeck_coefficient_by_axis_microvolt_per_K": {"best conducting": {"300 K": [-410, -218, -72, null], "600 K": [-500, -304, -128, null], "900 K": [-553, -356, -171, null]}, "second": {"300 K": [-410, -218, -71, null], "600 K": [-500, -304, -128, null], "900 K": [-553, -356, -171, null]}, "third": {"300 K": [-410, -218, -71, null], "600 K": [-500, -304, -128, null], "900 K": [-553, -356, -172, null]}}, "conductivity_over_relaxation_time_1e18_per_ohm_m_s": {"300 K": [0.053, 0.53, 5.2, null], "600 K": [0.052, 0.52, 5.1, null], "900 K": [0.051, 0.51, 5.1, null]}, "conductivity_over_relaxation_time_by_axis_1e18_per_ohm_m_s": {"best conducting": {"300 K": [0.055, 0.55, 5.3, null], "600 K": [0.054, 0.54, 5.3, null], "900 K": [0.053, 0.53, 5.2, null]}, "second": {"300 K": [0.053, 0.53, 5.2, null], "600 K": [0.052, 0.52, 5.1, null], "900 K": [0.051, 0.51, 5.0, null]}, "third": {"300 K": [0.052, 0.52, 5.0, null], "600 K": [0.051, 0.51, 5.0, null], "900 K": [0.05, 0.5, 4.9, null]}}, "fermi_level_above_the_conduction_band_bottom_eV": {"300 K": [-0.06, 0.01, 0.14, null], "600 K": [-0.17, -0.04, 0.13, null], "900 K": [-0.3, -0.12, 0.1, null]}, "conductivity_mass_in_electron_masses": {"300 K": [0.53, 0.53, 0.54, null], "600 K": [0.54, 0.54, 0.55, null], "900 K": [0.55, 0.55, 0.56, null]}, "seebeck_mass_in_electron_masses": {"300 K": [0.52, 0.52, 0.53, null], "600 K": [0.52, 0.53, 0.53, null], "900 K": [0.53, 0.53, 0.53, null]}, "highest_power_factor_over_relaxation_time_1e10_W_per_m_K2_s": {"300 K": 3.0, "600 K": 8.5, "900 K": 15}, "doping_at_that_power_factor_per_cm3": {"300 K": 3e+19, "600 K": 1e+20, "900 K": 2e+20}, "seebeck_coefficient_at_that_power_factor_microvolt_per_K": {"300 K": -129, "600 K": -131, "900 K": -132}, "gap_of_these_bands_eV": 5.99}, "ground_state": {"method": "r²SCAN", "program": "dft", "energy_above_hull_meV_per_atom": 7, "magnetic_order": "none"}, "notes_on_the_results": {"notes": ["The bands have a gap of 5.99 eV, against a gap of 5.99 eV without spin–orbit coupling.", "Within 0.3 eV of their bottom, the conduction bands have minima at Γ (one valley).", "A null Seebeck coefficient at one doping is where the Fermi level would lie over 0.5 eV beyond the gap, which wasn't calculated.", "The remaining notes are on the crystal's structure and ground state.", "The crystal lies 7 meV per atom above another structure of this formula, a measured one (COD 1008175) in space group Fdd2."]}, "run_times": {"this_property": ["r²SCAN+SOC single point with band energies, 3 runs (32 atoms, 36 k-points): from 51 s (bands at 71 k-points) to 84 s (bands at 107 k-points) on 16 vCPUs (Intel Xeon), summing to 3.6 min.", "BoltzTraP2, band interpolation and Boltzmann transport (32 atoms, 12 bands, 198 irreducible k-points): 5 s on 4 vCPUs (AMD EPYC).", "BoltzTraP2, band interpolation and search for valleys (32 atoms, 12 bands, 198 irreducible k-points): 2 s on 4 vCPUs (AMD EPYC).", "Together these used 58 vCPU-minutes."]}}